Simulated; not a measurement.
{"formula": "CoGa2Se4", "space_group": "I-4", "property": "relaxed structure and formation energy", "method": {"name": "r²SCAN", "program": "dft", "known_error": "On compounds other than oxides and halides in our tests, it missed measured formation enthalpies by 0.06 eV per atom and volumes by 1.6% on average. Its competing phases and elements may have used any of our builds. Put on one zero, their energies agreed within 0.13 meV per atom in nine of ten, but about one magnetic run in fifty ended in another state."}, "notes": ["A learned potential took the relaxation's first steps, and DFT finished it. No distortion of lower symmetry was looked for, except any that an order of spins or orbitals brings, so the crystal may be unstable against one.", "The hull is built from a list of measured and predicted phases of these elements, in the same method. Most of those were relaxed by a learned potential and then loosely by DFT, which in a few left the potential's cell as it was.", "In our tests the cohesive energies of 22 transition metals missed by 0.4 eV per atom on average, and a compound carries its elements' errors in proportion.", "A label such as Ga1 counts that element's sites, in the structure's order.", "Our list of phases has no other structure of this formula, so none was compared.", "Its gap is called direct or indirect in the zone of the magnetic cell, which is twice as large as the crystal's primitive cell and folds its bands.", "r²SCAN can choose the wrong magnetic order, or give one to a crystal that really has none."], "caution": "Some of these results are doubtful; see the notes after them.", "structure": {"cell": {"a": 5.534, "c": 10.927}, "sites": [["Co", "2a", 0, 0, 0], ["Ga", "2b", 0, 0, 0.5], ["Ga", "2c", 0, 0.5, 0.25], ["Se", "8g", 0.2387, 0.2596, 0.8698]], "relaxed_in": "r²SCAN", "before_relaxation": {"source": "a calculated one from the Alexandria database", "space_group": "I-4", "cell": {"a": 5.561, "c": 11.038}, "sites": [["Co", "2a", 0, 0, 0], ["Ga", "2b", 0, 0, 0.5], ["Ga", "2c", 0, 0.5, 0.25], ["Se", "8g", 0.232, 0.2575, 0.8708]]}}, "values": {"formation_energy_eV_per_atom": -0.611, "energy_above_hull_meV_per_atom": 0, "cohesive_energy_eV_per_atom": 3.54, "band_gap_eV": 1.44, "gap_is_direct": false, "least_direct_gap_eV": 1.5, "density_g_per_cm3": 5.1, "volume_Å3_per_atom": 23.91, "magnetic_order": "antiferromagnetic", "kind_of_order_is_decided_in_this_method": true, "net_moment_μB_per_formula_unit": 0.0, "dimensions_of_bonding": 3, "is_polar": false, "nearest_neighbours_Å": {"Co–Se": 2.42, "Ga–Se": 2.42}, "neighbours": {"Co": "4 Se at 2.42 Å [CoSe₄ tetrahedron]", "Ga1": "4 Se at 2.43 Å [GaSe₄ tetrahedron]", "Ga2": "4 Se at 2.42 Å [GaSe₄ tetrahedron, angles 107 to 115°]", "Se": "1 Co at 2.42 Å and 2 Ga at 2.42 and 2.43 Å"}, "shortest_distances_of_other_pairs_Å": {"Co–Ga": 3.89, "Ga–Ga": 3.89}, "lowest_mixture_of_other_formulas": [{"formula": "Ga2Se3", "space_group": "Cc", "share_of_atoms": 0.714, "formation_energy_eV_per_atom": -0.704, "structure_is_from": "the Materials Project"}, {"formula": "CoSe", "space_group": "F-43m", "share_of_atoms": 0.286, "formation_energy_eV_per_atom": -0.304, "structure_is_by_analogy": true}], "energy_above_that_mixture_meV_per_atom": -21}, "notes_on_the_results": {"notes": ["Through its 4 Se, Co shares corners with 8 Ga. Through its 4 Se, each Ga shares corners with 4 Co and 4 Ga (Ga–Se–Ga 107°).", "The formation energy is relative to ferromagnetic fcc Co (lower in r²SCAN than its usual form), α-Ga and trigonal Se.", "The relaxed crystal is itself among the listed phases, one built by analogy with a form of MnGa₂Se₄.", "Without a U, the gap in r²SCAN of a compound with moments on an open d shell can be several times too narrow."]}, "run_times": {"relaxation_and_ground_state": ["The learned potential PET-OMat, first guess at the structure, which DFT may not use (7 atoms): 10 s on 4 vCPUs (AMD EPYC).", "r²SCAN single point, 8 runs: from 7 s (7 atoms, 32 k-points, light settings) to 28 s (7 atoms, 256 k-points, spin-polarised) on 4 vCPUs (AMD EPYC), summing to 2.0 min.", "r²SCAN single point, 2 runs (14 atoms, spin-polarised): 8 s (32 k-points, light settings) and 34 s (128 k-points) on 16 vCPUs (AMD EPYC).", "r²SCAN relaxation (7 atoms, 4×4×4 k-mesh, spin-polarised, 5 steps): 22 s on 4 vCPUs (AMD EPYC).", "r²SCAN single point with band energies, 2 runs (14 atoms, 128 k-points, spin-polarised): 40 s (bands at 29 k-points) and 78 s (bands at 129 k-points) on 16 vCPUs (AMD EPYC).", "Together these used 53 vCPU-minutes."]}}